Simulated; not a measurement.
{"step": "Hacac* → acac* + H*", "abbreviations": {"Hacac": "acetylacetone (enol), C5H8O2", "acac": "acetylacetonate, C5H7O2"}, "face": "Ir(211)", "about": "Part of a network of reactions for the thermal atomic layer deposition of Ir on itself. The slab was cut from the crystal at rev-vdW-DF2's lattice (a = 3.859 Å), and is 8.5 Å thick, with its lowest 50% of atoms held. It has (111) terraces three atoms wide, between (100) steps. In rev-vdW-DF2's tests of this slab with Cl, CO and an adatom, a finer k-mesh than the energies' moved an energy of adsorption by up to 0.008 eV (0.4%), a wider cell (where the site was the same) by 0.009 eV (0.5%), and more held layers by 0.02 eV (1.2%), where the percentages are of those energies' mean size.", "method": "Plane-wave PAW DFT in our DFT code. rev-vdW-DF2 made the structures and vibrations, from starts that learned potentials proposed, and r²SCAN+rVV10, optB88-vdW and RPBE are single points on those structures. optB88-vdW is close kin to rev-vdW-DF2, so their agreement shows little, and RPBE has no dispersion, so it binds large fragments too weakly. A star marks what is adsorbed. Each fragment is alone in its cell on a clean face, where a film that grows is crowded and rough. Energies are electronic, with no zero-point energy unless they say so. The slab is Ir72, with its lowest 36 atoms held, in a cell of 1.09 nm² by 27.5 Å, with a dipole correction. Its k-mesh is 2×2 shifted for structures and 3×3 shifted for energies, which are extrapolated from a Gaussian smearing of 0.2 eV. Each energy had a search for lower electronic states. rev-vdW-DF2's also tested for a magnet, and the other methods have spin only where it found one. Wavenumbers are with the slab held still, so by the reduced mass the stretch of a bond to one of its atoms is too low, by up to about half where that atom is much the lighter. Reactants and products are each at their lowest found, and apart, from runs that aren't among those timed here. Free molecules and solids were relaxed in rev-vdW-DF2 too, in cells and meshes of their own, and each method has one cutoff for them and the slab. Atoms count as bonded within 1.22 times the sum of their covalent radii plus 0.1 Å, and hollows of different stacking aren't told apart.", "search": "The learned potential PET-MAD began 18 scans and 40 guesses with the bonds half made, and refined the lowest, which it also tried at 24 other places. Another learned potential climbed from 32 copies of the lowest tops. DFT tried 3 of the lowest paths, and a lower one may exist. Moves between sites and conformers are taken to be faster than the step. One calculator jumped between all these structures, which is the likely cause of any warning on its trajectory's energy.", "known_errors": ["Against 15 barriers of small molecules on Ru, Rh, Ir and NiAl, derived from measurements (three are those of functionals that match molecular beams, one of them RPBE), the mean absolute error was 0.41 eV (46% of the mean size) in rev-vdW-DF2, 0.50 (55%) in r²SCAN+rVV10, 0.35 (39%) in optB88-vdW and 0.16 (18%) in RPBE. On average rev-vdW-DF2 put the 7 from the gas 0.56 eV (77%) too low, the 5 splittings on the surface 0.29 eV (31%) too low and the 3 recombinations 0.28 eV (22%) too high. In rev-vdW-DF2, 29 differences between them of over 0.2 eV (0.87 on average) were 58% off, and 86% had the right sign. So rev-vdW-DF2 missed our pass mark (0.2 eV and 25%, with differences under 50% off and 85% right in sign). RPBE met it. Trends between faces are barely tested. No measured case had a halogen, a precursor or a large ligand, or was on Mo or a silicide.", "A random 162 steps were searched again on PET-MAD alone, about three times as hard and from another seed. In rev-vdW-DF2 its top was over 0.1 eV lower (about 14% of a typical barrier) in 24, and that much higher in 11. Only 10 of the lower ones were converged saddles that lead to the products, and those were at most 0.5 eV lower.", "As a test of the program alone, VASP made r²SCAN+rVV10 single points on the same structures for 1099 steps of smaller fragments without spin. Its barriers differed from our DFT code's by a mean 0.004 eV (0.6% of their mean size), and by at most 0.03."], "outcome": "The top is a saddle that was converged on DFT's forces, with a negative curvature along its mode. DFT relaxations from its two sides gave the structures before and after it. Those could stop at 0.05 eV/Å, so either may be a shelf and no true minimum.", "top_above_the_reactants_eV": {"rev-vdW-DF2": 0.7, "r²SCAN+rVV10": 0.74, "optB88-vdW": 0.74, "RPBE": 0.77, "range": "0.07 eV, 9% of their mean size (0.04 eV without RPBE)"}, "top_above_the_free_molecule_eV": {"rev-vdW-DF2": -1.59, "r²SCAN+rVV10": -2.03, "optB88-vdW": -1.53, "RPBE": -0.03, "range": "2.00 eV, 154% of their mean size (0.50 eV without RPBE)", "signs": "too near zero to tell"}, "reaction_energy_eV": {"rev-vdW-DF2": -0.59, "r²SCAN+rVV10": -0.67, "optB88-vdW": -0.58, "RPBE": -0.67, "range": "0.09 eV, 14% of their mean size (0.09 eV without RPBE)", "signs": "agree"}, "rates": {"about": "By transition-state theory, at kT/h over the highest in free energy of the top and the two sides, with no tunnelling, diffusion or count of equivalent paths. Where two fragments meet, a constant is per site, and is to be multiplied by both coverages. The adsorbate's atoms vibrate harmonically on a rigid slab, with imaginary modes and those under 50 cm⁻¹ raised to that, which understates the entropy of what is loosely bound.", "°C": [200, 300, 400], "forward": {"rev-vdW-DF2_zero_point_change_to_the_top_eV": -0.2, "rev-vdW-DF2_prefactor_over_the_top_at_300_°C_per_s": "8.0e+12", "log10_rate_constant_per_s": {"rev-vdW-DF2": [7.5, 8.5, 9.2], "r²SCAN+rVV10": [7.1, 8.2, 8.9], "optB88-vdW": [7.1, 8.1, 8.9], "RPBE": [6.7, 7.9, 8.7], "range": [0.8, 0.6, 0.5], "range_without_RPBE": [0.4, 0.4, 0.3]}}, "backward": {"rev-vdW-DF2_zero_point_change_to_the_top_eV": -0.05, "rev-vdW-DF2_prefactor_over_the_top_at_300_°C_per_s": "5.6e+12", "log10_rate_constant_per_s": {"rev-vdW-DF2": [-0.5, 1.8, 3.5], "r²SCAN+rVV10": [-1.7, 0.9, 2.7], "optB88-vdW": [-0.8, 1.6, 3.3], "RPBE": [-2.1, 0.5, 2.4], "range": [1.6, 1.3, 1.1], "range_without_RPBE": [1.2, 0.9, 0.8]}}, "from_the_gas": {"about": "Of an ideal gas that is trapped at every collision, and then either leaves or takes this step, on 15 sites a nm².", "collisions_per_site_and_s_at_10_Pa": [8100.0, 7300.0, 6800.0], "log10_chance_per_collision": {"rev-vdW-DF2": [0.0, 0.0, 0.0], "r²SCAN+rVV10": [0.0, 0.0, 0.0], "optB88-vdW": [0.0, 0.0, 0.0], "RPBE": [-4.3, -4.5, -4.6], "range": [4.3, 4.5, 4.6], "range_without_RPBE": [0.0, 0.0, 0.0]}}}, "in_rev-vdW-DF2": {"apart": {"Hacac*": "C to 1 Ir (×3); O to 1 Ir", "acac*": "C to 1 Ir (×2); O to 1 Ir (×2)", "H*": "H to 2 Ir"}, "along_the_path": {"before": {"eV_against_the_top_on_the_structures_mesh": -0.58, "parting_O14–H15_Å": 0.98, "bonded": "O to 1 Ir; C to 1 Ir (×2)"}, "top": {"eV_against_the_top_on_the_structures_mesh": 0.0, "parting_O14–H15_Å": 1.33, "bonded": "O to 1 Ir (×2); C to 1 Ir (×2); H to 1 Ir"}, "after": {"eV_against_the_top_on_the_structures_mesh": -0.76, "parting_O14–H15_Å": 2.58, "bonded": "O to 1 Ir (×2); C to 1 Ir (×2); H to 1 Ir"}}, "at_the_top": {"bonds_to_the_slab_Å": {"O6–Ir(s)": [2.1], "C7–Ir(s)": [2.13], "C9–Ir(s)": [2.1], "O14–Ir(s)": [2.2], "H15–Ir(s)": [1.91]}, "own_bonds_Å": {"C1–C5": 1.5, "C5–O6": 1.27, "C5–C7": 1.46, "C7–C9": 1.49, "C9–C10": 1.5, "C9–O14": 1.4}, "bader_charge_e": -0.31, "bader_charges_e": {"C1": 0.01, "C5": 0.81, "O6": -1.07, "C7": -0.13, "C9": 0.43, "C10": 0.03, "O14": -0.95}, "work_function_eV": {"clean": 5.53, "with_it": 4.44}, "d_band_centre_of_the_bonded_atoms_when_clean_eV": -1.98, "largest_move_of_a_slab_atom_Å": 0.13, "wavenumbers_cm-1": "1355i 52 91 120 126 138 200 214 230 242 301 323 379 434 508 548 569 622 770 875 901 942 962 965 979 995 1012 1102 1174 1223 1306 1338 1348 1397 1409 1416 1419 1473 2916 2935 2981 2999 3019 3032 3059", "structure_Å": "C1 0.00 0.00 4.02; H2 -0.87 -0.66 3.87; H3 -0.30 0.77 4.74; H4 0.83 -0.60 4.40; C5 0.36 0.60 2.69; O6 1.40 0.16 2.13; C7 -0.55 1.59 2.12; H8 -1.57 1.56 2.52; C9 -0.08 2.94 1.71; C10 1.25 3.48 2.19; H11 2.04 2.72 2.10; H12 1.15 3.78 3.25; H13 1.54 4.36 1.60; O14 -1.06 3.94 1.65; H15 -0.80 4.72 0.61; Ir(s) 1.78 0.02 0.06; Ir(s) -0.33 1.75 0.00; Ir(s) -2.49 3.45 0.05; Ir(s) -0.98 5.24 -1.22"}}, "notes": ["No barrier was sought between the gas and its adsorbed state."], "run_times": ["a search for a fragment's poses with the learned potential PET-MAD (87 atoms): 613 s on 16 vCPUs (AMD EPYC).", "a search for a step's saddles with the learned potential PET-MAD (87 atoms): 1,178 s on 16 vCPUs (Intel Xeon).", "rev-vdW-DF2 search for a saddle and its ends in our DFT code, with the learned potential PET-MAD choosing the steps (87 atoms): 847 s on 16 vCPUs (AMD EPYC).", "rev-vdW-DF2 relaxation of a slab in our DFT code (72 atoms): 37 s on 16 vCPUs (AMD EPYC).", "rev-vdW-DF2 single point on a slab in our DFT code, with a search for lower electronic states, 3 runs (72 to 87 atoms): 43 to 1,005 s each on 16 vCPUs (AMD EPYC, Intel Xeon).", "r²SCAN+rVV10 single point on a slab in our DFT code, with a search for lower electronic states, 2 runs (72 to 87 atoms): 302 to 520 s each on 16 vCPUs (AMD EPYC, Intel Xeon).", "optB88-vdW single point on a slab in our DFT code, with a search for lower electronic states, 2 runs (72 to 87 atoms): 76 to 285 s each on 16 vCPUs (AMD EPYC, Intel Xeon).", "RPBE single point on a slab in our DFT code, with a search for lower electronic states, 2 runs (72 to 87 atoms): 53 to 78 s each on 16 vCPUs (AMD EPYC, Intel Xeon).", "searches for saddles and their ends with a learned potential, and not DFT (87 atoms): 41 s on one shared H100.", "rev-vdW-DF2 force constants of an adsorbate by finite differences in our DFT code, 3 runs (87 atoms): 834 to 1,886 s each on 16 vCPUs (Intel Xeon)."]}